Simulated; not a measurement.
{"material": "Al0.67Sc0.33N with Mg on 18.8% of the cation sites and compensating vacancies on 6.25% of the N sites, stress-free", "series": ["Wurtzites with 9 Mg on cation sites and 3 anion vacancies, in a cell of 48 formula units, stress-free: the host changes", "Al0.67Sc0.33N with 3n Mg on cation sites and n anion vacancies, in a cell of 48 formula units, stress-free: the number n changes", "Al0.67Sc0.33N with 9 X on cation sites and 3 anion vacancies, in a cell of 48 formula units, stress-free: the element X changes"], "method": "Plane-wave PAW DFT in our DFT code, with static nuclei, in a neutral periodic cell of 48 formula units, Al23Sc16Mg9N45. Structures were searched with the learned potential PET-MAD, which also proposed the steps, and relaxed on r²SCAN+rVV10's forces at the k-point (¼, ¼, ¼). Values in r²SCAN, PBEsol and LDA are each relaxed again in that functional, on its own lattice, and HSE06's are single points on the r²SCAN+rVV10 structures. Energies, gaps and charges are taken on four k-points that include Γ, after a search for lower electronic states, which also tries spin in the main method, and in the others if the gap is narrow. A gap is between the last filled and the first empty level there, a defect's included. The smooth cutoff is centred at 570 eV, or 510 eV in HSE06. The cell's size and c/a are free, and it keeps its hexagonal shape. The cations are in one fixed quasi-random arrangement. Coordinations are Hoppe's effective ones, with their weighted bond lengths. The dopants' and vacancies' sites aren't searched again in the reversed state, so it can differ in energy.", "known_errors": ["The checks against measurements give mean differences, for r²SCAN+rVV10 unless another method is named. Our marks were set beforehand. A value's is in brackets, and changes between compositions or stresses have to be within 50% of their size, with 80% going the right way.", "The polarisation, against the remanent one of AlScN, AlBN, AlYN, AlGdN, GaScN and ZnMgO films: 7% off on 15 values (mark 10%); the changes are 37% off; 6 of 6 go the right way. This met our marks.", "The steepest slope of a uniform reversal's energy against its polarisation, in stress-free cells, against alloy films' coercive fields: 4.0 times as large on 9 values (mark 50%). This missed our marks. In clamped AlScN it's 6 times. Films switch by nuclei and moving walls.", "That slope's relative changes, against those of coercive fields: the changes are 39% off; 12 of 14 go the right way. This met our marks.", "Barriers have no measured values. Other dopants weren't checked, nor the effects of vacancies.", "VASP's r²SCAN+rVV10 differs by 1% on 6 barriers (of 228 meV per formula unit on average).", "In undoped crystals, on 24 barriers (of 409 meV per formula unit on average), the differences from the RPA are 3% for r²SCAN+rVV10, 4% for r²SCAN, 8% for PBEsol, 4% for LDA and 2% for HSE06.", "The free path is searched twice, the second time harder, and the lower sound one is kept. ", "Our DFT code warns that the Berry phases' mesh is coarse, but 2×2×4 k-points changed 7 polarisations by 0.2% at most.", "Another quasi-random arrangement of the dopants changed 12 uniform barriers by 4% on average, and 19 meV per formula unit at most."], "starting_state": {"r²SCAN+rVV10": {"a_A": 3.364, "c_A": 4.949, "c_over_a": 1.471, "mean_u": 0.4137, "least_and_most_buckling_of_a_column_A": [-0.03, 0.65], "volume_per_cation_site_A3": 24.25, "by_element": {"Al": {"coordination": 3.8, "bond_A": 1.895, "bader_charge_e": 2.48}, "Sc": {"coordination": 4.1, "bond_A": 2.097, "bader_charge_e": 1.88}, "Mg": {"coordination": 3.4, "bond_A": 2.06, "bader_charge_e": 1.68}, "N": {"coordination": 3.8, "bond_A": 1.969, "bader_charge_e": -2.27}}}, "gap_eV": {"r²SCAN+rVV10": 1.56, "HSE06": 2.21}}, "uniform_reversal": {"by the layered hexagonal structure": {"motion": "Each buckled layer flattens, and buckles the other way.", "no_band_to_a_reversed_state": "In r²SCAN+rVV10 the reversed state flattened into the non-polar layered structure. It ended with a mean buckling of 0.05 Å the reversed way, 22 columns flat, and its atoms 0.15 Å rms sideways from their sites."}}, "notes_on_the_results": {"doubts": ["In PBEsol, the wurtzite phase had 1 of its 24 columns turn over. It ended with a mean buckling of -0.01 Å, 23 columns flat, and its atoms 0.15 Å rms sideways from their sites.", "In LDA, the wurtzite phase had 1 of its 24 columns turn over. It ended with a mean buckling of -0.01 Å, 23 columns flat, and its atoms 0.15 Å rms sideways from their sites."]}, "run_times": ["one route's r²SCAN+rVV10 relaxations and elastic bands in our DFT code, with starts and steps from PET-MAD (93 atoms): 338 s on 8 vCPUs (AMD EPYC).", "r²SCAN+rVV10 single points in our DFT code, with a search for lower electronic states and Bader charges (93 atoms): 542 s on 8 vCPUs (Intel Xeon).", "the phases, bands and saddle relaxed again in r²SCAN, in our DFT code, with steps from PET-MAD (93 atoms): 189 s on 8 vCPUs (Intel Xeon).", "r²SCAN single points in our DFT code, with a search for lower electronic states (93 atoms): 160 s on 8 vCPUs (AMD EPYC).", "the phases, bands and saddle relaxed again in PBEsol, in our DFT code, with steps from PET-MAD (93 atoms): 273 s on 8 vCPUs (AMD EPYC).", "PBEsol single points in our DFT code, with a search for lower electronic states (93 atoms): 59 s on 8 vCPUs (AMD EPYC).", "the phases, bands and saddle relaxed again in LDA, in our DFT code, with steps from PET-MAD (93 atoms): 433 s on 8 vCPUs (Intel Xeon).", "LDA single points in our DFT code, with a search for lower electronic states (93 atoms): 30 s on 8 vCPUs (AMD EPYC).", "HSE06 single points in our DFT code, with a search for lower electronic states (93 atoms): 3,606 s on 16 vCPUs (AMD EPYC)."]}